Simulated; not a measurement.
{"series": "Loss of a proton from Ce(IV) with 1 × L, at a net charge of +2", "what_changes": "the ligand L", "about": "These values are gathered from the members' own records, and the series may have further members that aren't given here. A pair of members is compared in the methods that have both. The methods disagree on it if two put it in opposite orders, each by more than any stated margin, and it's otherwise too close to tell if one is within that margin. Signs are counted likewise. A percentage is null where the mean size is within the margin. Agreement between methods doesn't show that they're right.", "quantities": [{"quantity": "pKa, with 12 outer waters", "methods_and_checks": ["Single points in def2-TZVPD and SMD water, with any CCSD(T) in a local approximation (DLPNO) and near its basis limit, on B3LYP-D4's structures and vibrations of the lowest forms that a learned potential proposed, at 25 °C. Any CCSD(T) has ωB97M-V's outer waters. All methods share their arrangements, which scatter by about 6 kJ/mol a solute, so small differences between members may be chance. Against 183 pKa values of complexes and oxoacids that were measured, or follow from measured constants, ωB97M-V's values with 12 outer waters were 1.6 powers of ten off on average (26% of their mean size), with a mean error of −0.3. The other methods' average misses were: PBE0-D3(BJ) 2.2, r²SCAN-D4 2.6, CCSD(T) 2.1 (on 81). Between like-charged cases that differ only in the ion or the ligand, the 1548 changes were off by 55% of their measured mean size, and 90% of the 1221 of a power of ten or more had the right sign. Within one oxidation state, the 563 changes were off by 80% of their measured mean size, and 85% of the 362 of a power of ten or more had the right sign. The check of ωB97M-V, whose marks were 2 powers of ten, 50% and 85%, was missed. "], "members": [{"member": "1-hydroxyethane-1,1-diphosphonate", "note": "[Ce(C₂H₆O₇P₂)(H₂O)₇]²⁺ ⇌ [Ce(C₂H₆O₇P₂)(OH)(H₂O)₅]⁺ + H₂O + H⁺.", "ωB97M-V": 3.4, "PBE0-D3(BJ)": -0.2, "r²SCAN-D4": 2.6}, {"member": "L-tartrate", "note": "[Ce(C₄H₄O₆)(H₂O)₆]²⁺ ⇌ [Ce(C₄H₄O₆)(OH)(H₂O)₄]⁺ + H₂O + H⁺.", "ωB97M-V": -0.3, "PBE0-D3(BJ)": -0.1, "r²SCAN-D4": -0.1}, {"member": "citrate", "note": "[Ce(C₆H₆O₇)(H₂O)₅]²⁺ ⇌ [Ce(C₆H₅O₇)(H₂O)₅]⁺ + H⁺.", "ωB97M-V": -1.2, "PBE0-D3(BJ)": -1.9, "r²SCAN-D4": -2.3}, {"member": "malonate", "note": "[Ce(C₃H₃O₄)(OH)(H₂O)₆]²⁺ ⇌ [Ce(C₃H₂O₄)(OH)(H₂O)₄]⁺ + 2 H₂O + H⁺.", "ωB97M-V": 3.1, "PBE0-D3(BJ)": -1.3, "r²SCAN-D4": 0.3}, {"member": "oxalate", "note": "[Ce(C₂O₄)(H₂O)₆]²⁺ ⇌ [Ce(C₂O₄)(OH)(H₂O)₅]⁺ + H⁺.", "ωB97M-V": 5.7, "PBE0-D3(BJ)": 5.2, "r²SCAN-D4": 5.2}, {"member": "sulfate", "note": "[Ce(SO₄)(H₂O)₇]²⁺ + H₂O ⇌ [Ce(SO₄)(OH)(H₂O)₇]⁺ + H⁺.", "ωB97M-V": -0.7, "PBE0-D3(BJ)": 0.3, "r²SCAN-D4": -0.7}], "agreement": {"margin": 0.5, "all methods": {"on_each_member's_sign": {"agree": 2, "disagree": 1, "too_close_to_tell": 3}, "on_each_pair's_order": {"agree": 8, "disagree": 2, "too_close_to_tell": 5}}, "PBE0-D3(BJ) against ωB97M-V": {"on_each_member's_sign": {"agree": 2, "disagree": 1, "too_close_to_tell": 3}, "on_each_pair's_order": {"agree": 8, "disagree": 2, "too_close_to_tell": 5}, "mean_difference": -1.33, "mean_absolute_difference_as_percent_of_the_mean_size": 72.2, "mean_absolute_difference_in_changes_between_members_as_percent_of_their_mean_size": 76.9}, "r²SCAN-D4 against ωB97M-V": {"on_each_member's_sign": {"agree": 4, "disagree": 0, "too_close_to_tell": 2}, "on_each_pair's_order": {"agree": 11, "disagree": 0, "too_close_to_tell": 4}, "mean_difference": -0.833, "mean_absolute_difference_as_percent_of_the_mean_size": 37.5, "mean_absolute_difference_in_changes_between_members_as_percent_of_their_mean_size": 37.1}}}, {"quantity": "pKa, with no outer waters", "methods_and_checks": ["Single points in def2-TZVPD and SMD water, with any CCSD(T) in a local approximation (DLPNO) and near its basis limit, on B3LYP-D4's structures and vibrations of the lowest forms that a learned potential proposed, at 25 °C. Each species' form was chosen by ωB97M-V, allowing for outer waters, and so needn't be its lowest without them, or in another method. Against 184 pKa values of complexes and oxoacids that were measured, or follow from measured constants, ωB97M-V's values with no outer waters were 3.7 powers of ten off on average (61% of their mean size), with a mean error of −1.6. The other methods' average misses were: PBE0-D3(BJ) 3.7, r²SCAN-D4 3.6, LC-ωPBE-D3(BJ) 3.8, CCSD(T) 4.3 (on 98). Between like-charged cases that differ only in the ion or the ligand, the 1583 changes were off by 91% of their measured mean size, and 87% of the 1256 of a power of ten or more had the right sign. Within one oxidation state, the 564 changes were off by 118% of their measured mean size, and 85% of the 363 of a power of ten or more had the right sign. The check of ωB97M-V, whose marks were 2 powers of ten, 50% and 85%, was missed. "], "members": [{"member": "1-hydroxyethane-1,1-diphosphonate", "note": "[Ce(C₂H₆O₇P₂)(H₂O)₇]²⁺ ⇌ [Ce(C₂H₆O₇P₂)(OH)(H₂O)₅]⁺ + H₂O + H⁺.", "ωB97M-V": -4.5, "PBE0-D3(BJ)": -3.1, "r²SCAN-D4": -2.6, "LC-ωPBE-D3(BJ)": -4.0}, {"member": "L-tartrate", "note": "[Ce(C₄H₄O₆)(H₂O)₆]²⁺ ⇌ [Ce(C₄H₄O₆)(OH)(H₂O)₄]⁺ + H₂O + H⁺.", "ωB97M-V": -3.7, "PBE0-D3(BJ)": -0.7, "r²SCAN-D4": -1.1, "LC-ωPBE-D3(BJ)": -1.4}, {"member": "citrate", "note": "[Ce(C₆H₆O₇)(H₂O)₅]²⁺ ⇌ [Ce(C₆H₅O₇)(H₂O)₅]⁺ + H⁺.", "ωB97M-V": -1.7, "PBE0-D3(BJ)": -0.3, "r²SCAN-D4": -1.2, "LC-ωPBE-D3(BJ)": 0.4}, {"member": "malonate", "note": "[Ce(C₃H₃O₄)(OH)(H₂O)₆]²⁺ ⇌ [Ce(C₃H₂O₄)(OH)(H₂O)₄]⁺ + 2 H₂O + H⁺.", "ωB97M-V": -3.4, "PBE0-D3(BJ)": -2.2, "r²SCAN-D4": -1.9, "LC-ωPBE-D3(BJ)": -2.7}, {"member": "oxalate", "note": "[Ce(C₂O₄)(H₂O)₆]²⁺ ⇌ [Ce(C₂O₄)(OH)(H₂O)₅]⁺ + H⁺.", "ωB97M-V": -4.0, "PBE0-D3(BJ)": -1.2, "r²SCAN-D4": -1.8, "LC-ωPBE-D3(BJ)": -2.0}, {"member": "sulfate", "note": "[Ce(SO₄)(H₂O)₇]²⁺ + H₂O ⇌ [Ce(SO₄)(OH)(H₂O)₇]⁺ + H⁺.", "ωB97M-V": -3.2, "PBE0-D3(BJ)": -1.3, "r²SCAN-D4": -1.9, "LC-ωPBE-D3(BJ)": -1.3}], "agreement": {"margin": 0.5, "all methods": {"on_each_member's_sign": {"agree": 5, "disagree": 0, "too_close_to_tell": 1}, "on_each_pair's_order": {"agree": 7, "disagree": 1, "too_close_to_tell": 7}}, "PBE0-D3(BJ) against ωB97M-V": {"on_each_member's_sign": {"agree": 5, "disagree": 0, "too_close_to_tell": 1}, "on_each_pair's_order": {"agree": 7, "disagree": 1, "too_close_to_tell": 7}, "mean_difference": 1.95, "mean_absolute_difference_as_percent_of_the_mean_size": 57.1, "mean_absolute_difference_in_changes_between_members_as_percent_of_their_mean_size": 82.0}, "r²SCAN-D4 against ωB97M-V": {"on_each_member's_sign": {"agree": 6, "disagree": 0}, "on_each_pair's_order": {"agree": 7, "disagree": 0, "too_close_to_tell": 8}, "mean_difference": 1.67, "mean_absolute_difference_as_percent_of_the_mean_size": 48.8, "mean_absolute_difference_in_changes_between_members_as_percent_of_their_mean_size": 81.4}, "LC-ωPBE-D3(BJ) against ωB97M-V": {"on_each_member's_sign": {"agree": 5, "disagree": 0, "too_close_to_tell": 1}, "on_each_pair's_order": {"agree": 9, "disagree": 1, "too_close_to_tell": 5}, "mean_difference": 1.58, "mean_absolute_difference_as_percent_of_the_mean_size": 46.3, "mean_absolute_difference_in_changes_between_members_as_percent_of_their_mean_size": 79.6}}}]}